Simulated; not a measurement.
{"formula": "YbZnIn", "space_group": "P6_3/mmc", "property": "electric field gradients and quadrupole couplings", "method": {"name": "r²SCAN", "program": "dft", "known_error": "In our tests on 74 crystals, 83 quadrupole couplings of various elements lay typically 10% from the measured ones, and within 25% four times in five, though small ones can be far off."}, "notes": ["The gradients are for atoms at rest. Vzz is the tensor's principal value of largest size. A coupling is the size of eQVzz/h, for the isotope's tabulated quadrupole moment Q (Stone, IAEA, INDC(NDS)-0833, 2021).", "Spin–orbit coupling is left out, which can move the gradients at and beside Yb and In. In our tests it moved some heavy elements' by next to nothing, and Bi's in Bi₂Se₃ by over half.", "The remaining notes are on the crystal's structure and ground state.", "A real form can lie above another if it is made at high pressure or temperature. DFT can also misrank two forms, as r²SCAN puts rutile above anatase, and hcp Co above bcc.", "r²SCAN binds trivalent Yb too weakly, by about 0.6 eV for each Yb atom beyond its usual error, and divalent YbCl₂ by 0.4, in our tests against measurement. It also puts Yb's filled 4f levels too high, which narrows the gap of a compound of divalent Yb or closes it."], "caution": "Some of these results are doubtful; see the notes after them.", "values": {"sites": {"Yb": {"Vzz_1e21_V_per_m2": null}, "Zn": {"Vzz_1e21_V_per_m2": 6.0, "asymmetry": 0.0, "isotope": "67Zn", "quadrupole_coupling_size_MHz": 17.7, "highest_NQR_line_MHz": 5.31}, "In": {"Vzz_1e21_V_per_m2": 15.7, "asymmetry": 0.0, "Vzz_axis": "along c", "isotope": "115In", "quadrupole_coupling_size_MHz": 294, "highest_NQR_line_MHz": 48.9}}}, "structure": {"cell": {"a": 4.691, "c": 7.139}, "sites": [["Yb", "2a", 0, 0, 0], ["Zn", "2c", "1/3", "2/3", 0.25], ["In", "2d", "1/3", "2/3", 0.75]], "relaxed_in": "r²SCAN", "starting_structure": "a calculated one from the Materials Project"}, "ground_state": {"method": "r²SCAN", "program": "dft", "energy_above_hull_meV_per_atom": 13, "magnetic_order": "none"}, "notes_on_the_results": {"notes": ["In 10²¹ V/m², Vzz comes out as −1.05 (asymmetry 0.00) at Yb. That isn't given as a value, since the f shell may be partly filled, and this calculation can't be relied on for which of its orbitals are filled.", "By Löwdin's projections, In's p orbital along the axis of Vzz holds 0.79 electrons, and the two across it 0.98 each on average. These counts move charge from anions to cations, so they compare only between sites with like neighbours, and to about 0.03 electron. In our tests an imbalance of under 0.2 electron followed the gradient poorly.", "At Zn, a coarser mesh of k-points may change the gradient by up to a quarter, or by 0.04 × 10²¹ V/m² where it is small.", "The remaining notes are on the crystal's structure and ground state.", "The crystal lies 13 meV per atom above another structure of this formula, one from OQMD in space group Pnma.", "Spin–orbit coupling takes the ground state's density of states at the Fermi level from 0.68 to 1.12 per eV per atom. So large a change may come from a sharp peak, and is then unreliable."]}, "run_times": {"this_property": ["r²SCAN single point with electric field gradients (6 atoms, 3,600 k-points): 14 s on 16 vCPUs (AMD EPYC).", "r²SCAN single point with electric field gradients (6 atoms, 1,764 k-points): 36 s on 4 vCPUs (AMD EPYC).", "r²SCAN single point (6 atoms, 847 k-points): 29 s on 4 vCPUs (AMD EPYC).", "Together these used 8.1 vCPU-minutes."]}}